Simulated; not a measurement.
{"formula": "SrPbHgO2Cl2", "space_group": "Cm", "property": "band gap under pressure", "method": {"name": "r²SCAN, from cells of slightly less and more volume with the shape and atoms relaxed, at 0 K", "program": "dft", "known_error": "In our tests of r²SCAN on nine mostly stiff crystals without moments, the gap's dE/d ln V was on average 1.0 eV from the measured one and its dE/dP 7 meV per GPa, though a soft crystal's error per GPa can be many times that."}, "notes": ["The slopes leave out spin–orbit coupling, which can change them.", "The remaining notes are on the crystal's structure and ground state.", "The gap in r²SCAN is typically 20 to 30% too narrow, by our tests.", "With spin–orbit coupling a gap in r²SCAN is usually too narrow, so it needn't be nearer the real one than the gap without."], "values": {"gap_slope_with_pressure_meV_per_GPa": 28.8, "gap_slope_with_log_volume_eV": -1.22, "least_direct_gap_slope_with_log_volume_eV": -1.13, "hydrostatic_bulk_modulus_GPa": 42.3}, "structure": {"cell": {"a": 11.866, "b": 3.909, "c": 7.826, "beta": 121.72}, "sites": [["Sr", "2a", 0, 0, 0], ["Pb", "2a", 0.3686, 0, 0.5054], ["Hg", "2a", 0.1786, 0, 0.7295], ["O", "2a", 0.3675, 0, 0.8008], ["O", "2a", 0.9898, 0, 0.663], ["Cl", "2a", 0.5741, 0, 0.3447], ["Cl", "2a", 0.7264, 0, 0.0659]], "relaxed_in": "r²SCAN", "starting_structure": "a calculated one from the Open Quantum Materials Database"}, "ground_state": {"method": "r²SCAN", "program": "dft", "energy_above_hull_meV_per_atom": 0, "band_gap_eV": 3.24, "band_gap_with_spin_orbit_eV": 3.01, "magnetic_order": "none"}, "notes_on_the_results": {"notes": ["With 2% less and more volume (steps of 0.02 in ln V), and the shape and atoms relaxed, the pressure changes by +0.90 and −0.80 GPa, which is a bulk modulus of 42.3 GPa. Each 1% of volume changes a by 0.28%, b by 0.26% and c by 0.38%, and the angles too.", "The r²SCAN gap changes by +24 meV when squeezed and by −24 meV when stretched, so dE/d ln V is −1.22 eV and dE/dP is 28.8 meV per GPa.", "The least direct gap changes by +21 meV when squeezed and by −24 meV when stretched, so its dE/d ln V is −1.13 eV and its dE/dP is 26.6 meV per GPa."]}, "run_times": {"this_property": ["r²SCAN relaxation in a fixed cell, 9 runs (7 atoms, 240 k-points): from 12 s (1 step) to 43 s (4 steps) on 16 vCPUs (Intel Xeon), summing to 3.8 min.", "r²SCAN single point with band energies, 3 runs (7 atoms, 60 k-points): from 18 s (bands at 65 k-points) to 28 s (bands at 75 k-points) on 4 vCPUs (Intel Xeon), summing to 74 s.", "Together these used 66 vCPU-minutes."]}}